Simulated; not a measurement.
{"formula": "HgTe", "space_group": "F-43m", "property": "relaxed structure and ground state", "method": {"name": "PBE+D3", "program": "dft", "in_general": "The crystal is relaxed with density functional theory in a plane-wave PAW code, using PBE+D3, with spin. That is PBE, a GGA functional, with the D3(BJ) correction for dispersion forces. DFT starts from a learned potential's guess (PET-MAD or PET-OMat) where that lies near the starting structure, and from the starting structure too where the guess goes far. A few collinear magnetic orders are tried wherever a moment survives, and the relaxation keeps the starting symmetry unless such an order lowers it. All this is at 0 K, for perfectly ordered crystals, without zero-point energy, spin–orbit coupling or a Hubbard U."}, "values": {"volume_Å3_per_atom": 35.05, "density_g_per_cm3": 7.77, "formation_energy_eV_per_atom": -0.091, "band_gap_eV": 0.0, "magnetic_order": "none"}, "structure": {"cell": {"a": 6.545}, "sites": [["Hg", "4a", 0, 0, 0], ["Te", "4c", 0.25, 0.25, 0.25]], "relaxed_in": "PBE+D3", "starting_structure": "a measured one from the Crystallography Open Database", "before_relaxation": {"space_group": "F-43m", "cell": {"a": 6.46}, "sites": [["Hg", "4a", 0, 0, 0], ["Te", "4c", 0.25, 0.25, 0.25]]}}, "measured": ["Measured at an unlisted temperature: a = 6.460 Å (Delves and Lewis, Journal of Physics and Chemistry of Solids 24, 549, 1963; COD 1537778). The relaxed volume is 4.0% larger."], "notes_on_the_results": {"notes": ["Relaxed HgTe: space group F-43m, 2 atoms in the primitive cell, 35.05 Å³ per atom, 7.77 g/cm³", "Neighbours: Hg has 4 Te at 2.83 Å [HgTe₄ tetrahedron]. Te has 4 Hg at 2.83 Å.", "Formation energy: −0.091 eV per atom, from bcc Hg (space group Im-3m; PBE+D3 puts this form 10 meV per atom lower than α-Hg) and trigonal Te (space group P3_121).", "Magnetism: no moments. No lower state came from starting with parallel spins.", "Band gap (PBE+D3): none, or under 0.05 eV, as the valence and conduction bands touch or nearly do. The density of states at the Fermi level, averaged over about 0.1 eV, is under 0.02 per eV per atom."]}, "run_times": {"this_calculation": ["PBE+D3 single point, 4 runs (2 atoms): from 2 s (5×5×5 k-mesh, spin-polarised) to 5 s (9×9×9 k-mesh, spin-polarised, light settings) on 4 vCPUs (Intel Xeon), summing to 14 s.", "PBE+D3 relaxation, 2 runs (2 atoms): 7 s (15×15×15 k-mesh, 2 steps) and 20 s (11×11×11 k-mesh, 5 steps) on 4 vCPUs (Intel Xeon).", "PBE+D3 single point with band energies, 3 runs (2 atoms, 9×9×9 k-mesh): from 4 s (bands at 2 k-points) to 14 s (bands at 332 k-points) on 4 vCPUs (Intel Xeon), summing to 23 s.", "s-dftd3, D3 dispersion energies at several volumes (2 atoms): 1 s on 4 vCPUs (AMD EPYC).", "Together these used 4.3 vCPU-minutes."]}}